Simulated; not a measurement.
{"formula": "Hf5In2C3", "space_group": "R-3m", "property": "relaxed structure and formation energy", "method": {"name": "r²SCAN", "program": "dft", "known_error": "On alloys and other crystals with few anions or none in our tests, it missed measured formation enthalpies by 0.05 eV per atom and volumes by 1.5% on average. Its competing phases and elements may have used any of our builds. Put on one zero, their energies agreed within 0.13 meV per atom in nine of ten, but about one magnetic run in fifty ended in another state."}, "notes": ["A learned potential took the relaxation's first steps, and DFT finished it. No distortion of lower symmetry was looked for, except any that an order of spins or orbitals brings, so the crystal may be unstable against one.", "The values with spin–orbit coupling rest on a further run, with no atom moved. All the others leave it out.", "The hull is built from a list of measured and predicted phases of these elements, in the same method. Most of those were relaxed by a learned potential and then loosely by DFT, which in a few left the potential's cell as it was.", "In our tests the cohesive energies of 22 transition metals missed by 0.4 eV per atom on average, and a compound carries its elements' errors in proportion.", "The states at the Fermi level are averaged over about 0.1 eV.", "A label such as Hf1 counts that element's sites, in the structure's order.", "Our list of phases has no other structure of this formula, so none was compared."], "values": {"formation_energy_eV_per_atom": -0.889, "energy_above_hull_meV_per_atom": 0, "cohesive_energy_eV_per_atom": 6.83, "band_gap_eV": 0.0, "states_at_fermi_level_per_eV_per_atom": 0.21, "unenhanced_sommerfeld_coefficient_mJ_per_K2_per_mol_of_atoms": 0.51, "density_g_per_cm3": 11.61, "volume_Å3_per_atom": 16.57, "magnetic_order": "none", "formation_energy_with_spin_orbit_eV_per_atom": -0.892, "band_gap_with_spin_orbit_eV": 0.0, "states_at_fermi_level_with_spin_orbit_per_eV_per_atom": 0.22, "dimensions_of_bonding": 3, "is_polar": false, "nearest_neighbours_Å": {"Hf–C": 2.23, "Hf–In": 3.13}, "neighbours": {"Hf1": "6 C at 2.36 Å and 12 Hf (6 at 3.17 and 6 at 3.31 Å) [HfC₆ octahedron]", "Hf2": "3 C at 2.27 Å, 9 Hf (3 at 3.10 and 6 at 3.31 Å) and 3 In at 3.13 Å", "Hf3": "3 C at 2.23 Å, 3 In at 3.14 Å and 9 Hf (3 at 3.17 and 6 at 3.31 Å)", "In": "6 Hf (3 at 3.13 and 3 at 3.14 Å) and 6 In at 3.31 Å [anticuboctahedron]", "C1": "6 Hf at 2.27 Å [CHf₆ octahedron, angles 86 to 94°]", "C2": "6 Hf (3 at 2.23 and 3 at 2.36 Å) [CHf₆ octahedron, angles 87 to 96°]"}, "lowest_mixture_of_other_formulas": [{"formula": "Hf3InC2", "space_group": "P6_3/mmc", "share_of_atoms": 0.6, "formation_energy_eV_per_atom": -0.935, "structure_is_from": "Alexandria"}, {"formula": "Hf2InC", "space_group": "P6_3/mmc", "share_of_atoms": 0.4, "formation_energy_eV_per_atom": -0.819, "structure_is_from": "the Materials Project"}], "energy_above_that_mixture_meV_per_atom": 0}, "structure": {"cell": {"a": 3.314, "c": 52.266}, "sites": [["Hf", "3a", 0, 0, 0], ["Hf", "6c", 0, 0, 0.1901], ["Hf", "6c", 0, 0, 0.285], ["In", "6c", 0, 0, 0.096], ["C", "3b", 0, 0, 0.5], ["C", "6c", 0, 0, 0.3599]], "relaxed_in": "r²SCAN", "before_relaxation": {"source": "a guess, made by putting other elements into another crystal's structure, and relaxing or resizing it with learned potentials", "space_group": "R-3m", "cell": {"a": 3.304, "c": 52.233}, "sites": [["Hf", "3a", 0, 0, 0], ["Hf", "6c", 0, 0, 0.19], ["Hf", "6c", 0, 0, 0.2848], ["In", "6c", 0, 0, 0.096], ["C", "3b", 0, 0, 0.5], ["C", "6c", 0, 0, 0.3598]]}}, "notes_on_the_results": {"notes": ["Through its 6 C, Hf1 shares edges with 12 Hf, and corners with 6 Hf (Hf–C–Hf 175°). Through their 3 C, Hf2 and Hf3 each share edges with 3 Hf, and corners with 9 Hf (Hf–C–Hf 94 to 180°). That count leaves out In.", "The formation energy is relative to hcp Hf, tetragonal In and graphite.", "The relaxed crystal is itself among the listed phases, one built by analogy with a form of Ti₅Al₂C₃.", "No lower state came from starting with parallel spins."]}, "run_times": {"relaxation_and_ground_state": ["The learned potential PET-MAD, first guess at the structure, which DFT may not use (10 atoms): 10 s on 4 vCPUs (AMD EPYC).", "r²SCAN single point, 5 runs (10 atoms): from 8 s (256 k-points, light settings) to 22 s (625 k-points) on 4 vCPUs (AMD EPYC), summing to 73 s.", "r²SCAN relaxation (10 atoms, 242 k-points, 5 steps): 7 s on 16 vCPUs (AMD EPYC).", "r²SCAN single point with band energies (10 atoms, 361 k-points, bands at 148 k-points): 9 s on 16 vCPUs (AMD EPYC).", "r²SCAN single point with density of states (10 atoms, 169 k-points, 1,352-point k-mesh for the density of states): 10 s on 16 vCPUs (AMD EPYC).", "r²SCAN+SOC single point with density of states (10 atoms, 169 k-points, 1,352-point k-mesh for the density of states): 29 s on 16 vCPUs (AMD EPYC).", "Together these used 20 vCPU-minutes."]}}